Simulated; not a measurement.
{"formula": "ScMgIn", "space_group": "P-62m", "property": "Bader charges", "method": {"name": "r²SCAN, with Bader's analysis of the density", "program": "our DFT code", "known_error": "In our tests on over 100 crystals, our DFT code's and VASP's mean charges of an element differed by 0.01 e in the median, and by about 0.3 e at most, in perchlorates, where our DFT code's match a calculation with all the electrons."}, "notes": ["Sites are numbered by element in the order of the structure's list, and are given only where an element's atoms differ by 0.05 e or more.", "A Bader charge is not an oxidation state: in a salt it's usually smaller, and in an alloy it also counts how the atoms share the space.", "Our own script averages the atoms' charges, and gives any maximum of the density on a bond between two like atoms of a non-metal or metalloid to those atoms.", "Electrons between the atoms, as in an electride, count as an atom's unless the density has a maximum there."], "values": {"mean_charges_e": {"Sc": 1.42, "Mg": 1.41, "In": -2.83}, "charges_of_unlike_sites_e": {"In1": -3.06, "In2": -2.72}, "mean_basin_volumes_Å3": {"Sc": 14.6, "Mg": 7.6, "In": 46.2}}, "structure": {"cell": {"a": 7.27, "c": 4.488}, "sites": [["Sc", "3f", 0.4375, 0, 0], ["Mg", "3g", 0.7568, 0, 0.5], ["In", "1a", 0, 0, 0], ["In", "2d", "1/3", "2/3", 0.5]], "relaxed_in": "r²SCAN", "starting_structure": "a calculated one from the Alexandria database"}, "ground_state": {"method": "r²SCAN", "program": "our DFT code", "energy_above_hull_meV_per_atom": 18, "magnetic_order": "none"}, "notes_on_the_results": {"notes": ["The remaining notes are on the crystal's structure and ground state.", "Another structure of this formula, one from Alexandria in space group P6_3/mmc, lies 14 meV per atom below the crystal."]}, "run_times": {"this_property": ["Our DFT code, r²SCAN single point with Bader charges (9 atoms, 539 k-points): 26 s on 4 vCPUs (Intel Xeon)."]}}